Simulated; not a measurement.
{"formula": "HfTeSe", "space_group": "C2/m", "property": "spin–orbit splittings at the band edges", "method": {"name": "r²SCAN with spin–orbit coupling", "program": "dft", "known_error": "In our tests on 11 semiconductors with no atom heavier than tellurium, r²SCAN's split-off energies were typically 5% under the measured ones (in Carrier and Wei, arXiv:cond-mat/0403409), while its gaps are usually too narrow, and its spin splittings have had only one test against measurement (Sakano et al., arXiv:1205.3005)."}, "notes": ["The bands, and so the gap, were made self-consistent with spin–orbit coupling, with no atom moved."], "caution": "The crystal's structure or ground state is in some doubt; see the notes after the results.", "values": {"r²SCAN_gap_without_the_coupling_eV": 0.09, "r²SCAN_gap_with_the_coupling_eV": 0.0}, "structure": {"cell": {"a": 14.508, "b": 3.871, "c": 6.683, "beta": 115.22}, "sites": [["Hf", "4i", 0.2502, 0, 0.2592], ["Te", "4i", 0.1137, 0, 0.7936], ["Se", "4i", 0.3649, 0, 0.6938]], "relaxed_in": "r²SCAN+rVV10", "starting_structure": "a calculated one from the Alexandria database"}, "ground_state": {"method": "r²SCAN+rVV10", "program": "dft", "energy_above_hull_meV_per_atom": 4, "magnetic_order": "none"}, "notes_on_the_results": {"notes": ["With the coupling any gap is under 0.05 eV in this functional, so there are no band edges to tell of.", "HSE06 with the coupling keeps a gap, of 0.14 eV.", "The remaining notes are on the crystal's structure and ground state.", "In r²SCAN+rVV10, a gap as narrow as this crystal's is often half the real one, or less."]}, "run_times": {"this_property": ["r²SCAN single point, 3 runs (6 atoms): from 7 s (60 k-points) to 27 s (512 k-points) on 4 vCPUs (AMD EPYC), summing to 45 s.", "r²SCAN single point with band energies (6 atoms, 288 k-points, bands at 372 k-points): 21 s on 16 vCPUs (AMD EPYC).", "r²SCAN single point with band energies, 4 runs (6 atoms, 288 k-points): from 15 s (bands at 11 k-points) to 22 s (bands at 40 k-points) on 4 vCPUs (AMD EPYC), summing to 73 s.", "r²SCAN+SOC single point with band energies (6 atoms, 160 k-points, with a search for the band edges over many further k-points): 18 s on 16 vCPUs (AMD EPYC).", "Together these used 18 vCPU-minutes."]}}